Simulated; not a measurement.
{"formula": "LaAu5", "space_group": "F-43m", "property": "optical response and colour of a metal", "method": {"name": "r²SCAN", "program": "dft", "known_error": "In our tests on 21 metals, its reflectance near 633 nm missed the measured one by 4 percentage points in the median, but by 19 to 28 in copper, TiN and AuAl₂, and in an earlier test by 38 in VN."}, "notes": ["The spectrum is that of independent particles, without local fields or spin–orbit coupling. The free electrons' damping isn't calculated, but taken as 0.1 eV. The transitions between bands are smeared by 0.1 eV, and their lifetimes, which would smooth peaks and dips, are left out.", "A reflectance is a flat surface's at normal incidence, and the colour is that of its mirror reflection in daylight. They and ε are means over polarisations. The film is free-standing and has that mean ε, and the sunlight is AM1.5G. The sphere is far smaller than the wavelength, and a value for a range is a mean over photon energy. The dip is the lowest clear local minimum from 390 to 750 nm, and its place is only rough.", "r²SCAN puts the filled d bands of Au too high, so any transitions from them begin too low, in a true metal by some tenths of an eV. r²SCAN misplaces the f levels of La, so the transitions from or to them are unreliable.", "The lowest plasmon is taken as the first energy at which ε₁ rises through zero with an ε₂ under 2, or under 5 if that zero is sharp. The strongest peak of energy loss can lie far higher. Over 8 eV ε₁ often grazes zero, so the plasmon can be many eV wide, and another zero could have counted. Its energy hasn't been tested against measurement."], "caution": "The crystal's structure or ground state is in some doubt; see the notes after the results.", "structure": {"cell": {"a": 7.88}, "sites": [["La", "4a", 0, 0, 0], ["Au", "4c", 0.25, 0.25, 0.25], ["Au", "16e", 0.6243, 0.6243, 0.6243]], "relaxed_in": "r²SCAN", "starting_structure": "a calculated one from the Alexandria database"}, "values": {"unscreened_plasma_energy_of_free_electrons_eV": 3.53, "lowest_plasmon_eV": 9.48, "interband_onset_eV": null, "reflectance_percent": {"450 nm": 56, "550 nm": 42, "633 nm": 55, "650 nm": 61}, "permittivity_at_633_nm": {"ε1": -5.0, "ε2": 10}, "dip_in_reflectance": {"wavelength_nm": 570, "reflectance_percent": 40}, "interband_ε2": {"0.5 eV": 98, "0.75 eV": 53, "1 eV": 16, "1.25 eV": 24, "1.5 eV": 30, "2 eV": 9.4, "3 eV": 11, "5 eV": 6.4}, "plasmonic_quality_−ε1/ε2_at_633_nm": 0.5, "colour_CIELAB": {"L*": 73, "a*": 7, "b*": -10, "C*": 12}, "sunlight_absorbed_by_an_opaque_piece_percent": 40, "daylight_through_a_10_nm_film_percent": 34, "absorption_of_a_small_sphere_in_water_um2_per_um3": {"400 to 700 nm": 19, "700 to 1350 nm": 5.4}, "mean_interband_ε2_from_800_to_2500_nm": 38}, "ground_state": {"method": "r²SCAN", "program": "dft", "energy_above_hull_meV_per_atom": 25, "magnetic_order": "none"}, "notes_on_the_results": {"notes": ["The mean ε₁ first rises through zero at 1.18 eV, but with an ε₂ of 20 that is too damped to count as a plasmon. The lowest zero that is sharp, or has little loss, is the plasmon at 9.48 eV.", "Up to 8 eV, the mean ε₂ of the transitions between bands has local peaks of 30 at 1.5 eV, 19 at 2.6 eV and 8.2 at 5.7 eV. It is already over 1 at 0.3 eV, the lowest energy that is looked at, so no onset is given. A clear window, in which it stays under 1 just above the plasmon, is looked for only where the plasmon lies under 5 eV.", "Between 0.5 and 5 eV, a small sphere of it in water absorbs with its most prominent peak at 2.02 eV, where its cross-section for each volume is 23 μm² per μm³ and ε is −2.7 + 9.5i. By 5 eV that cross-section has risen further, to 57. The sphere's plasmon needs ε₁ near −3.5 and a small ε₂.", "The remaining notes are on the crystal's structure and ground state.", "Learned potentials relaxed some other structures of this formula and put them higher, and DFT didn't calculate them, so one may still be lower."]}, "run_times": {"this_property": ["r²SCAN single point with independent-particle optics (6 atoms, 8×8×8 k-mesh, 102 bands, k·p interpolation between the k-points): 39 s on 4 vCPUs (AMD EPYC)."]}}